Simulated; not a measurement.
{"solid": "WAl4", "about": "A crystal that was tested as a rival to conductors in their atomic layer deposition. It may be unstable, or no solid at these temperatures. It was relaxed from a database's structure, with no shaking. No other forms were searched, so this needn't be the lowest or the usual one.", "method": "Plane-wave PAW DFT, with no Hubbard U or spin–orbit coupling. rev-vdW-DF2 made the structures, and the other functionals are single points on those. Each energy had a search for lower electronic states, and is extrapolated to no smearing. optB88-vdW is close kin to rev-vdW-DF2, so their agreement shows little, and RPBE has no dispersion, which leaves layered and molecular crystals strained or unbound. Every functional's thermal terms come from rev-vdW-DF2's harmonic phonons (by phonopy), at a fixed volume, with no electronic, magnetic or configurational entropy. Melting, sublimation and other changes of phase are ignored.", "lab_check": "Against 26 measured enthalpies of formation of silicides and aluminides, the mean absolute error was 0.032 eV an atom (5.9% of the mean size) in rev-vdW-DF2, 0.046 (8.6%) in r²SCAN+rVV10, 0.049 (9.1%) in optB88-vdW and 0.026 (4.8%) in RPBE. In rev-vdW-DF2, 226 differences between them of over 0.1 eV an atom (0.29 on average) were 15% off, and 100% had the right sign. So rev-vdW-DF2 met our pass mark (0.07 eV an atom and 15%, with differences under 50% off and 85% right in sign). Other solids weren't checked.", "formation_in_eV_an_atom": {"from": "solid W and solid Al", "static_energy": {"rev-vdW-DF2": -0.151, "r²SCAN+rVV10": -0.144, "optB88-vdW": -0.174, "RPBE": -0.143}, "agreement_on_that": "The methods agree on the sign, and range over 0.03 eV an atom, or 20% of their mean.", "enthalpy_at_298_K": {"rev-vdW-DF2": -0.147, "r²SCAN+rVV10": -0.14, "optB88-vdW": -0.17, "RPBE": -0.14}, "free_energy_at_200_°C": {"rev-vdW-DF2": -0.13, "r²SCAN+rVV10": -0.123, "optB88-vdW": -0.153, "RPBE": -0.122}, "free_energy_at_300_°C": {"rev-vdW-DF2": -0.126, "r²SCAN+rVV10": -0.119, "optB88-vdW": -0.149, "RPBE": -0.119}, "free_energy_at_400_°C": {"rev-vdW-DF2": -0.122, "r²SCAN+rVV10": -0.115, "optB88-vdW": -0.145, "RPBE": -0.115}}, "in_rev-vdW-DF2": {"space_group": "Cm (8)", "volume_in_Å³_an_atom": 16.12, "shortest_distances_in_Å": {"Al–Al": 2.635, "Al–W": 2.546, "W–W": 3.345}, "structure": {"cell": {"a_Å": 5.236, "b_Å": 5.27, "c_Å": 9.282, "alpha": 73.507, "beta": 92.851, "gamma": 100.091}, "fractional_positions": "Al 0.4893 0.8541 0.0000; Al 0.8490 0.4970 0.0000; Al 0.3144 0.2625 0.1542; Al 0.3144 0.4167 0.8458; Al 0.7857 0.0679 0.2363; Al 0.7857 0.3042 0.7637; Al 0.1917 0.6934 0.2454; Al 0.1917 0.9388 0.7546; Al 0.4162 0.0827 0.4720; Al 0.4162 0.5547 0.5280; Al 0.9268 0.7265 0.4995; Al 0.9268 0.2260 0.5005; W 0.0082 0.0103 0.0000; W 0.6688 0.5334 0.2738; W 0.6688 0.8072 0.7262"}, "phonons": {"atoms_in_the_supercell": 45, "highest_in_cm⁻¹_with_no_LO–TO_splitting": 427, "zero_point_energy_in_eV_an_atom": 0.044, "entropy_at_298_K_in_J/K_a_mole_of_formula_units": 128.1}}, "run_times": ["rev-vdW-DF2 relaxation of a crystal (15 atoms): 21 s on 16 vCPUs (AMD EPYC).", "rev-vdW-DF2 single point, with a search for lower electronic states (15 atoms): 30 s on 16 vCPUs (AMD EPYC).", "r²SCAN+rVV10 single point, with a search for lower electronic states (15 atoms): 58 s on 16 vCPUs (AMD EPYC).", "optB88-vdW single point, with a search for lower electronic states (15 atoms): 33 s on 16 vCPUs (AMD EPYC).", "RPBE single point, with a search for lower electronic states (15 atoms): 35 s on 16 vCPUs (AMD EPYC).", "rev-vdW-DF2 forces for phonopy's finite displacements, in the DFT code (45 atoms): 453 s on 16 vCPUs (AMD EPYC)."]}